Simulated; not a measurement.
{"formula": "CBrF3", "space_group": "P2_1/c", "property": "spin–orbit splittings at the band edges", "method": {"name": "r²SCAN with spin–orbit coupling", "program": "dft", "known_error": "In our tests on 11 semiconductors with no atom heavier than tellurium, r²SCAN's split-off energies were typically 5% under the measured ones (in Carrier and Wei, arXiv:cond-mat/0403409), while its gaps are usually too narrow, and its spin splittings have had only one test against measurement (Sakano et al., arXiv:1205.3005)."}, "notes": ["The bands, and so the gap, were made self-consistent with spin–orbit coupling, with no atom moved.", "The crystal has an inversion, which with time reversal keeps every level twofold, so no band's spins are split.", "Coordinates of k are in the reciprocal axes of the conventional cell.", "The remaining notes are on the crystal's structure and ground state.", "In a crystal of molecules, the gap in r²SCAN+rVV10 was typically 35 to 45% narrower than by G₀W₀ in our tests."], "structure": {"cell": {"a": 7.821, "b": 5.776, "c": 8.035, "beta": 112.58}, "sites": [["C", "4e", 0.1943, 0.1165, 0.3107], ["Br", "4e", 0.3482, 0.6121, 0.7579], ["F", "4e", 0.0303, 0.1284, 0.1751], ["F", "4e", 0.1687, 0.0602, 0.4594], ["F", "4e", 0.2743, 0.1769, 0.834]], "relaxed_in": "r²SCAN+rVV10", "starting_structure": "a measured one from the Crystallography Open Database"}, "values": {"r²SCAN_gap_without_the_coupling_eV": 5.4, "r²SCAN_gap_with_the_coupling_eV": 5.35, "valence_top_at": "near k = (0.5, 0.33, 0)", "conduction_bottom_at": "Γ", "valence_spin_splitting_meV": 0, "valence_spin_splitting_coefficient_α_eV_Å": 0, "conduction_spin_splitting_meV": 0, "conduction_spin_splitting_coefficient_α_eV_Å": 0}, "ground_state": {"method": "r²SCAN+rVV10", "program": "dft", "energy_above_hull_meV_per_atom": 86, "magnetic_order": "none"}, "notes_on_the_results": {"notes": ["Without the coupling, neither edge is a threefold level that lies clear of the other bands, so no split-off energy is given."]}, "run_times": {"this_property": ["r²SCAN single point, 2 runs (20 atoms): 14 s (120 k-points) and 19 s (36 k-points) on 4 vCPUs.", "r²SCAN single point with band energies, 3 runs (20 atoms, 36 k-points): from 10 s (bands at 11 k-points) to 20 s (bands at 76 k-points) on 4 vCPUs (Intel Xeon 6975P-C), summing to 43 s.", "r²SCAN+SOC single point with band energies (20 atoms, 36 k-points, with a search for the band edges over many further k-points): 15 s on 16 vCPUs (AMD EPYC).", "Together these used 9.1 vCPU-minutes."]}}